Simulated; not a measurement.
{"formula": "Sr2NiSbO6", "space_group": "I4/m", "property": "lattice thermal conductivity", "of": {"temperature_K": 300}, "method": {"name": "the phonons' Boltzmann equation with three-phonon, four-phonon and isotope scattering but none by spins, and wave-like tunnelling between branches, on forces from r²SCAN+U", "program": "The DFT code, phono3py 4.13 and FourPhonon 1.3, with our own scripts for the force constants", "known_error": "In our test of r²SCAN near 300 K on 44 crystals that are bonded in three dimensions, it lay typically 13% above single crystals' measured values and 50% above polycrystals', and one in ten was off by a factor of 2. None of those was a metal or a magnet, or held hydrogen."}, "notes": ["The crystal is taken as perfectly ordered, and any mixing of its elements on one kind of site, as in a solid solution, would usually lower the conductivity, and greatly if their masses differ widely.", "The conductivity is a mean over directions, for the perfect lattice as it is at 0 K, whether or not that survives to this temperature.", "The forces are those of the ferromagnetic state that was calculated, at 0 K. Heat that the spins carry is left out, and so is their scattering of phonons. That scattering would lower the lattice's part, above all where the spins are disordered. In our test at 300 K, MnF₂, MnO and MnTe, and NiO and Fe₂O₃ with a U, came out at 0.7 to 1.4 times their measured conductivities, but Cr₂O₃ at 3.4 times.", "The strongest bonds set the cubic forces' share, which says little of a loosely held atom.", "The carriers' medians are weighted by the heat that each mode carries, and that of the free path needn't be the product of the other two. These medians follow whichever modes still carry the heat, so more scattering can raise them.", "Branches are counted from the lowest at each wavevector.", "The phonons' mesh has 810 wavevectors, and a listed mode's share of the heat is that of all its equivalent wavevectors together. The modes nearest Γ also stand for the longer waves that the mesh misses, so their shares, and those of the lowest frequencies, depend on the mesh.", "Tunnelling between branches is in the conductivity, and is left out of the shares of the heat and of the medians.", "An element's sites are numbered in the order in which the structure lists them.", "The heat capacity and the diffusivity too are the vibrations' alone.", "Wavevectors q are in the reciprocal axes of the conventional cell.", "The values leave out spin–orbit coupling.", "The remaining notes are on the crystal's structure and ground state.", "In our tests on oxides, the gap in r²SCAN with a U missed measured ones by 0.5 eV on average, and was about as often too wide as too narrow.", "r²SCAN+U can choose the wrong magnetic order, or give one to a crystal that really has none."], "caution": "Some of these results are doubtful; see the notes after them.", "values": {"conductivity_W_per_m_K": 3.6, "conductivity_by_axis_W_per_m_K": {"a": 3.8, "b": 3.8, "c": 3.2}, "isotopically_pure_conductivity_W_per_m_K": 3.6, "conductivity_in_100_nm_grains_W_per_m_K": 2.9, "conductivity_by_axis_within_one_100_nm_grain_W_per_m_K": {"a": 2.9, "b": 2.9, "c": 2.8}, "frequency_below_which_heat_is_carried_in_100_nm_grains_cm-1": {"50%": 90, "90%": 300}, "percent_of_heat_by_the_lowest_three_branches_in_100_nm_grains": 62, "lattice_thermal_diffusivity_mm2_per_s": 1.3, "isochoric_heat_capacity_MJ_per_m3_K": 2.77, "heat_carriers": {"median_free_path_nm": 13, "median_speed_km_per_s": 2.8, "median_lifetime_ps": 4.3, "percent_of_heat_capacity_that_carries_half_the_heat": 1.2}, "frequency_below_which_heat_is_carried_cm-1": {"50%": 73, "90%": 258}, "percent_of_heat_by_frequency_cm-1": {"0 to 50": 31, "50 to 100": 36, "100 to 150": 9, "150 to 200": 10, "200 to 250": 3, "250 to 300": 3, "300 to 350": 3, "over 350": 5}, "percent_of_heat_by_branch": {"1": 15, "2": 33, "3": 22, "4": 2, "5": 2, "6": 2, "7 to 30": 24}, "modes_that_carry_the_most_heat": [{"branch": 2, "at": "q = (1/9, 0, 0)", "equivalent_wavevectors": 4, "frequency_cm-1": 26, "speed_km_per_s": 3.8, "lifetime_ps": 50, "percent_of_heat": 6.5}, {"branch": 3, "at": "q = (1/9, 0, 0)", "equivalent_wavevectors": 4, "frequency_cm-1": 44, "speed_km_per_s": 6.3, "lifetime_ps": 18, "percent_of_heat": 6.4}, {"branch": 3, "at": "q = (1/9, 1/9, 0)", "equivalent_wavevectors": 4, "frequency_cm-1": 62, "speed_km_per_s": 6.1, "lifetime_ps": 11, "percent_of_heat": 3.3}, {"branch": 2, "at": "q = (1/9, 0, 1/5)", "equivalent_wavevectors": 8, "frequency_cm-1": 37, "speed_km_per_s": 3.5, "lifetime_ps": 13, "percent_of_heat": 2.8}, {"branch": 2, "at": "q = (1/9, 1/9, 0)", "equivalent_wavevectors": 4, "frequency_cm-1": 36, "speed_km_per_s": 3.8, "lifetime_ps": 20, "percent_of_heat": 2.2}, {"branch": 3, "at": "q = (1/9, 0, 1/5)", "equivalent_wavevectors": 8, "frequency_cm-1": 61, "speed_km_per_s": 5.3, "lifetime_ps": 4.4, "percent_of_heat": 2.2}, {"branch": 2, "at": "q = (1/9, 1/9, 1/5)", "equivalent_wavevectors": 8, "frequency_cm-1": 45, "speed_km_per_s": 3.5, "lifetime_ps": 9.5, "percent_of_heat": 1.8}, {"branch": 1, "at": "q = (1/9, 0, 1/5)", "equivalent_wavevectors": 8, "frequency_cm-1": 31, "speed_km_per_s": 2.8, "lifetime_ps": 13, "percent_of_heat": 1.8}], "heat_capacity_weighted_anharmonic_linewidth_percent_of_frequency": 3.3, "cubic_forces_at_classical_thermal_displacements_percent_of_harmonic": 17, "four_phonon_percent_of_heat_carrying_phonons_scattering": 10, "tunnelling_percent_of_conductivity": 11}, "structure": {"cell": {"a": 5.434, "c": 8.236}, "sites": [["Sr", "4d", 0, 0.5, 0.25], ["Ni", "2a", 0, 0, 0], ["Sb", "2b", 0, 0, 0.5], ["O", "4e", 0, 0, 0.2621], ["O", "8h", 0.1995, 0.2904, 0]], "relaxed_in": "r²SCAN+U (U = 2.4 eV on Ni)", "starting_structure": "a calculated one from the Alexandria database"}, "ground_state": {"method": "r²SCAN+U", "program": "dft", "energy_above_hull_meV_per_atom": 37, "magnetic_order": "ferromagnetic"}, "notes_on_the_results": {"notes": ["The force constants were fitted to the forces in 128 randomly displaced supercells, without the long-range forces of Born charges, which couldn't be calculated.", "The conductivity would be 10% higher without four-phonon scattering, and unchanged in the relaxation-time approximation.", "Our own correction for the longest sound waves, which phono3py's mesh samples poorly, gives 12% of the conductivity.", "The grains' walls are taken to scatter every phonon. The conductivity in grains includes 0.40 W/(m K) of tunnelling, which was calculated again with the walls' scattering added to the modes' widths. The values by axis within one grain include tunnelling.", "Tunnelling isn't calculated again for the mean values without four-phonon scattering and with one isotope of each element, but is held at 0.39 W/(m K).", "By the fitted force constants, the lowest optical mode at Γ is 99 cm⁻¹, with 98% of its kinetic energy on O (51% on O2 and 47% on O1); and the lowest mode of the waves that double the cell, at q = (1/2, 0, 1/2), is 68 cm⁻¹, with 51% of its kinetic energy on Sr, 25% on O (20% on O2) and 24% on Sb. A mode can be low because its atoms are heavy, so these shares needn't show which atom is held most loosely.", "A separate calculation of its harmonic spectrum, by frozen waves, found no imaginary mode at its own wavevectors.", "The remaining notes are on the crystal's structure and ground state.", "The gap depends on the magnetic order: on the k-points of the final runs in r²SCAN+U, an order with opposed spins at +10.1 meV per Ni has a gap about 0.3 eV wider than the given order's."]}, "run_times": {"this_property": ["Drawing of randomly displaced supercells: 1 s on 4 vCPUs (Intel Xeon).", "r²SCAN+U single point, 132 runs (spin-polarised): from 23 s (30 atoms, 50 k-points) to 2.7 min (50 atoms, 30 k-points) on 16 vCPUs, summing to 2.1 h.", "PBEsol+U single point, 5 runs (10 atoms, spin-polarised): from 5 s (4×4×4 k-mesh, light settings) to 21 s (9×9×9 k-mesh) on 4 vCPUs, summing to 52 s.", "PBEsol+U search for the lowest filling of the orbitals, 2 runs (10 atoms, 3×3×3 k-mesh, spin-polarised, light settings): 6 to 10 s each on 4 vCPUs (Intel Xeon).", "PBEsol+U relaxation (10 atoms, 144 k-points, spin-polarised, 6 steps): 26 s on 4 vCPUs (Intel Xeon).", "PBEsol+U relaxation (10 atoms, 300 k-points, spin-polarised, 2 steps): 6 s on 16 vCPUs (AMD EPYC).", "PBEsol+U single point with band energies, 5 runs (10 atoms, 9×9×9 k-mesh, spin-polarised): from 10 s (bands at 15 k-points) to 31 s (bands at 937 k-points) on 16 vCPUs, summing to 95 s.", "phono3py and FourPhonon, phonon Boltzmann transport with three-phonon scattering and randomly sampled four-phonon processes, after a fit of force constants to given forces (10 atoms, 810 three-phonon q-points): 3.3 min on 16 vCPUs (AMD EPYC).", "Together these used 35 vCPU-hours."]}}